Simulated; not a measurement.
{"formula": "Nb2MoGa2", "space_group": "P4/mbm", "property": "plasma frequency and Fermi velocity", "method": {"name": "r²SCAN", "program": "The DFT code and BoltzTraP2 26.3.1", "known_error": "In our tests on 28 metals, its plasma frequencies missed the measured ones by 13% in the median and were mostly too high, most of all in the magnets Fe and FeSn, at 1.7 and 2.6 times the measured."}, "notes": ["BoltzTraP2 interpolated the bands from 2035 irreducible k-points. The sums over the Fermi surface are at 300 K, without spin–orbit coupling. The plasma frequency is Drude's, unscreened. All electrons are taken to have one mean free path λ, which isn't calculated. Correlations that make electrons heavier are left out."], "structure": {"cell": {"a": 6.763, "c": 3.531}, "sites": [["Nb", "4g", 0.1746, 0.6746, 0], ["Mo", "2b", 0, 0, 0.5], ["Ga", "4h", 0.372, 0.872, 0.5]], "relaxed_in": "r²SCAN", "starting_structure": "a calculated one from the Alexandria database"}, "values": {"plasma_frequency_eV": 2.44, "rms_fermi_velocity_1e5_m_per_s": 3.36, "resistivity_times_mean_free_path_1e-16_ohm_m2": 30.3, "lowest_plasma_frequency_eV": 2.16, "highest_plasma_frequency_eV": 2.57, "resistivity_times_mean_free_path_along_best_axis_1e-16_ohm_m2": 29.0, "resistivity_times_mean_free_path_along_worst_axis_1e-16_ohm_m2": 33.2}, "ground_state": {"method": "r²SCAN", "program": "dft", "energy_above_hull_meV_per_atom": 32, "magnetic_order": "none"}, "notes_on_the_results": {"notes": ["The plasma frequency is 2.57 eV in the ab plane and 2.16 along c, with a root mean square of 2.44. On their own k-mesh, these sums have 0.33 states per eV and atom at the Fermi level.", "The resistivity times λ is 29.0 × 10⁻¹⁶ Ω m² in the ab plane and 33.2 along c, with a harmonic mean of 30.3."]}, "run_times": {"this_property": ["r²SCAN single point with band energies (10 atoms, 256 k-points, bands at 60 k-points): 16 s on 4 vCPUs (AMD EPYC).", "r²SCAN single point with band energies, 9 runs (10 atoms, 256 k-points): from 8 s (bands at 324 k-points) to 35 s (bands at 832 k-points) on 16 vCPUs (AMD EPYC), summing to 2.7 min.", "BoltzTraP2, band interpolation and Boltzmann transport, 5 runs (10 atoms, 7 bands): from 4 s (60 irreducible k-points) to 34 s (2,035 irreducible k-points) on 4 vCPUs (AMD EPYC), summing to 54 s.", "Together these used 47 vCPU-minutes."]}}